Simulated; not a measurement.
{"formula": "BiAs2S4", "space_group": "P1", "property": "dielectric response", "method": {"name": "r²SCAN perturbation theory for the field, and r²SCAN+rVV10 finite displacements for the vibrations, at 0 K", "program": "dft", "known_error": "In our tests of r²SCAN on salts of Pb or Bi, without spin–orbit coupling, the static permittivity was typically 17% from the measured one and up to 68% (12 crystals), and no electronic permittivity under 10 was compared with a measurement."}, "notes": ["r²SCAN can greatly overstate the polar distortion of a salt of Pb or Bi, and the frequencies and the static permittivity may then be well off.", "The indices and the reflectance, at normal incidence, hold well below the gap and above the vibrations, and the polarisability is by Clausius and Mossotti's relation. A single permittivity is a mean over directions, and the single index and the reflectance follow from the mean electronic permittivity. The principal indices are listed lowest first, and the birefringence is their spread.", "Tensors have x along a and y in the plane of a and b, and a Born tensor is that of the atom at its site's listed position, with a row for each direction of the field. An element's sites are numbered in the structure's order.", "The listed frequencies are harmonic, at Γ and transverse, with each degenerate set given once. Stability away from Γ wasn't calculated.", "The static permittivity is for a cell that keeps its shape, so it leaves out any part from a piezoelectric strain.", "The remaining notes are on the crystal's structure and ground state.", "Without spin–orbit coupling, the gap in r²SCAN+rVV10 of a compound of Pb, Bi or Po can be far wider than the real one, as it is in PbTe and Bi₂Te₃.", "With spin–orbit coupling a gap in r²SCAN+rVV10 is usually too narrow, so it needn't be nearer the real one than the gap without."], "caution": "Some of these results are doubtful; see the notes after them.", "values": {"static_permittivity": 26.4, "electronic_permittivity": 9.54, "ionic_permittivity": 16.9, "refractive_index": 3.09, "principal_refractive_indices": [2.883, 3.092, 3.278], "birefringence": 0.394, "reflectance_below_the_gap": 0.261, "electronic_polarisability_Å3_per_formula_unit": 30.5, "static_permittivity_tensor": [[30.7, -5.9, 5.4], [-5.9, 24.3, -9.4], [5.4, -9.4, 24.3]], "electronic_permittivity_tensor": [[9.69, -0.12, 0.4], [-0.12, 9.19, -1.1], [0.4, -1.1, 9.74]], "born_charges_e": [{"site": "Bi1", "mean": 4.58, "tensor": [[4.89, -0.07, 1.05], [-0.63, 4.47, -1.11], [1.34, -0.27, 4.38]]}, {"site": "Bi2", "mean": 4.8, "tensor": [[5.15, -1.05, 0.83], [-1.45, 4.79, -0.79], [0.26, -1.53, 4.45]]}, {"site": "As1", "mean": 2.62, "tensor": [[2.06, 0.71, -0.12], [1.28, 3.69, -0.03], [-1.3, -0.23, 2.12]]}, {"site": "As2", "mean": 2.0, "tensor": [[2.44, 0.84, 0.25], [0.68, 0.83, 0.23], [1.09, 0.09, 2.73]]}, {"site": "As3", "mean": 2.84, "tensor": [[4.56, -1.66, -0.71], [-0.48, 1.68, -1.59], [-0.82, -0.71, 2.29]]}, {"site": "As4", "mean": 1.44, "tensor": [[1.04, 0.18, -0.18], [0.48, 1.39, -0.54], [0.19, -0.7, 1.9]]}, {"site": "S1", "mean": -2.34, "tensor": [[-1.83, 0.41, 0.41], [0.27, -2.15, 1.43], [0.14, 1.22, -3.04]]}, {"site": "S2", "mean": -2.43, "tensor": [[-3.02, 1.02, -0.03], [1.1, -1.98, 0.42], [0.16, -0.13, -2.3]]}, {"site": "S3", "mean": -2.87, "tensor": [[-3.03, -0.57, -0.5], [-0.37, -1.45, 0.52], [-0.92, 0.81, -4.14]]}, {"site": "S4", "mean": -2.29, "tensor": [[-2.83, 0.24, -0.36], [-0.15, -2.93, 0.27], [-0.45, 0.35, -1.11]]}, {"site": "S5", "mean": -1.45, "tensor": [[-1.92, -0.38, 0.07], [-1.1, -1.25, 0.33], [0.71, 0.48, -1.18]]}, {"site": "S6", "mean": -2.51, "tensor": [[-3.38, 0.23, -0.04], [-0.48, -2.39, 1.22], [0.28, 0.97, -1.77]]}, {"site": "S7", "mean": -1.97, "tensor": [[-1.78, 0.94, 0.19], [1.18, -2.13, -0.41], [-0.06, -0.46, -2.0]]}, {"site": "S8", "mean": -2.42, "tensor": [[-2.36, -0.84, -0.86], [-0.33, -2.56, 0.05], [-0.61, 0.1, -2.34]]}], "infrared_active_frequencies_cm-1": [33, 51, 56, 61, 61, 68, 70, 80, 87, 98, 106, 117, 119, 121, 125, 137, 144, 147, 159, 169, 184, 203, 208, 214, 224, 229, 236, 249, 262, 275, 281, 305, 312, 325, 343, 349, 371, 373, 390], "permittivity_that_each_adds": [2.35, 0.73, 2.34, 0.21, 1.56, 0.25, 0.28, 0.96, 0.44, 1.3, 0.52, 0.05, 0.08, 0.65, 0.56, 0.44, 0.04, 0.11, 0.05, 0.16, 0.79, 0.29, 0.4, 0.22, 0.14, 0.16, 0.26, 0.51, 0.04, 0.09, 0.18, 0.08, 0.22, 0.12, 0.12, 0.05, 0.04, 0.04, 0.07], "other_optical_frequencies_cm-1": [], "highest_polar_longitudinal_frequency_cm-1": 397}, "structure": {"cell": {"a": 7.033, "b": 7.358, "c": 7.817, "alpha": 98.87, "beta": 109.88, "gamma": 108.39}, "sites": [["Bi", "1a", 0, 0, 0], ["Bi", "1a", 0.2053, 0.4585, 0.7309], ["As", "1a", 0.1472, 0.7736, 0.4078], ["As", "1a", 0.626, 0.3143, 0.3332], ["As", "1a", 0.6443, 0.2437, 0.8476], ["As", "1a", 0.6498, 0.6596, 0.4596], ["S", "1a", 0.2532, 0.7986, 0.1764], ["S", "1a", 0.3595, 0.2219, 0.5792], ["S", "1a", 0.3915, 0.2979, 0.0425], ["S", "1a", 0.5547, 0.9369, 0.8821], ["S", "1a", 0.8205, 0.8031, 0.2839], ["S", "1a", 0.863, 0.1572, 0.693], ["S", "1a", 0.9212, 0.6924, 0.7318], ["S", "1a", 0.9773, 0.4051, 0.3378]], "relaxed_in": "r²SCAN+rVV10", "starting_structure": "a calculated one from the Alexandria database"}, "ground_state": {"method": "r²SCAN+rVV10", "program": "dft", "energy_above_hull_meV_per_atom": 90, "magnetic_order": "none"}, "notes_on_the_results": {"notes": ["Of the 16.9 that the ions add to the mean permittivity, 2.35 comes from the vibration at 33 cm⁻¹ (kinetic energy 74% Bi, 13% S and 13% As), 2.34 from that at 56 cm⁻¹ (56% As, 25% Bi and 19% S) and 1.56 from that at 61 cm⁻¹ (63% Bi, 20% As and 17% S). The polar vibrations' mean frequency, weighted by what each adds and taken over inverse squares, is 63 cm⁻¹.", "The lowest optical vibration's kinetic energy is 74% Bi, 13% S and 13% As, and the highest one's 74% S and 26% As.", "With so narrow a gap the electronic permittivity can be far off."]}, "run_times": {"this_property": ["r²SCAN+rVV10 finite-difference Γ-point phonons with their ground state (14 atoms, 48 k-points): 17 s on one H100 GPU.", "r²SCAN DFPT permittivity and Born charges with their ground state (14 atoms, 48 k-points, further k-points of its own for the field's response): 74 s on 16 vCPUs (AMD EPYC).", "Together these used 20 vCPU-minutes and 17 s of an H100."]}}